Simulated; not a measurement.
{"formula": "Ag2Br2F", "space_group": "Pnma", "property": "electric field gradients and quadrupole couplings", "method": {"name": "r²SCAN", "program": "dft", "known_error": "In our tests on 74 crystals, 83 quadrupole couplings of various elements lay typically 10% from the measured ones, and within 25% four times in five, though small ones can be far off."}, "notes": ["The gradients are for atoms at rest. Vzz is the tensor's principal value of largest size. A coupling is the size of eQVzz/h, for the isotope's tabulated quadrupole moment Q (Stone, IAEA, INDC(NDS)-0833, 2021). A site's number counts its element's sites in the structure's order."], "caution": "Some of these results are doubtful; see the notes after them.", "values": {"sites": {"Ag1": {"Vzz_1e21_V_per_m2": -6.6, "asymmetry": 0.11}, "Ag2": {"Vzz_1e21_V_per_m2": 4.88, "asymmetry": 0.1}, "Br1": {"Vzz_1e21_V_per_m2": 23.3, "asymmetry": 0.11, "Vzz_axis": "towards a neighbouring Ag", "isotope": "79Br", "quadrupole_coupling_size_MHz": 174, "highest_NQR_line_MHz": 87.3}, "Br2": {"Vzz_1e21_V_per_m2": 37.1, "asymmetry": 0.69, "Vzz_axis": "at 14° to its shortest bond (to Ag)", "isotope": "79Br", "quadrupole_coupling_size_MHz": 277, "highest_NQR_line_MHz": 149}, "F": {"Vzz_1e21_V_per_m2": 10.5, "asymmetry": 0.79}}}, "structure": {"cell": {"a": 7.202, "b": 5.991, "c": 10.367}, "sites": [["Ag", "4c", 0.0434, 0.25, 0.2296], ["Ag", "4c", 0.1434, 0.25, 0.5755], ["Br", "4c", 0.321, 0.25, 0.0574], ["Br", "4c", 0.459, 0.25, 0.7073], ["F", "4c", 0.2771, 0.25, 0.3884]], "relaxed_in": "r²SCAN", "starting_structure": "a calculated one from the Alexandria database"}, "ground_state": {"method": "r²SCAN", "program": "dft", "energy_above_hull_meV_per_atom": 22, "magnetic_order": "none"}, "notes_on_the_results": {"notes": ["By Löwdin's projections, Br1's p orbital along the axis of Vzz holds 1.70 electrons, and the two across it 1.87 each on average; Br2's p orbital along the axis of Vzz holds 1.62 electrons, and the two across it 1.90 each on average. These counts move charge from anions to cations, so they compare only between sites with like neighbours, and to about 0.03 electron. In our tests such counts followed large changes of a gradient, but not always those of about 10%.", "At Ag1, Ag2 and F, a coarser mesh of k-points may change the gradient by up to a quarter, or by 0.04 × 10²¹ V/m² where it is small.", "The remaining notes are on the crystal's structure and ground state.", "By the formula's charges, there are holes on its Ag or its anions, which r²SCAN may spread too far. So the real crystal may have moments or a gap, as most other salts with such holes do in our calculations."]}, "run_times": {"this_property": ["r²SCAN single point with electric field gradients, 2 runs (20 atoms): 34 s (432 k-points) and 34 s (224 k-points) on 16 vCPUs (Intel Xeon).", "r²SCAN single point (20 atoms, 224 k-points): 39 s on 16 vCPUs (Intel Xeon).", "Together these used 29 vCPU-minutes."]}}